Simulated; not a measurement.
{"formula": "ErOs2", "space_group": "P6_3/mmc", "property": "plasma frequency and Fermi velocity", "method": {"name": "r²SCAN", "program": "Our DFT code and BoltzTraP2 26.3.1", "known_error": "In our tests on 28 metals, its plasma frequencies missed the measured ones by 13% in the median and were mostly too high, most of all in the magnets Fe and FeSn, at 1.7 and 2.6 times the measured."}, "notes": ["BoltzTraP2 interpolated the bands from 105 irreducible k-points. The sums over the Fermi surface are at 300 K, without spin–orbit coupling. The plasma frequency is Drude's, unscreened. All electrons are taken to have one mean free path λ, which isn't calculated. Correlations that make electrons heavier are left out.", "The remaining notes are on the crystal's structure and ground state.", "Er is calculated as trivalent, with its 4f electrons held in the core, so their moment and levels are left out. Its PAW file is pslibrary's, regenerated with an added f projector that was set by agreement with VASP.", "The ground state's values with spin–orbit coupling are our DFT code's without it, plus the changes that VASP finds in r²SCAN, since our DFT code can't add it with our PAW files that hold 4f electrons in the core."], "structure": {"cell": {"a": 5.255, "c": 8.803}, "sites": [["Er", "4f", "1/3", "2/3", 0.0657], ["Os", "2a", 0, 0, 0], ["Os", "6h", 0.8281, 0.6562, 0.25]], "relaxed_in": "r²SCAN", "starting_structure": "a calculated one from the Materials Project"}, "values": {"plasma_frequency_eV": 4.03, "rms_fermi_velocity_1e5_m_per_s": 3.22, "resistivity_times_mean_free_path_1e-16_ohm_m2": 10.4, "lowest_plasma_frequency_eV": 3.53, "highest_plasma_frequency_eV": 4.87, "resistivity_times_mean_free_path_along_best_axis_1e-16_ohm_m2": 7.18, "resistivity_times_mean_free_path_along_worst_axis_1e-16_ohm_m2": 13.5}, "ground_state": {"method": "r²SCAN", "program": "our DFT code", "energy_above_hull_meV_per_atom": 0, "magnetic_order_without_4f_moments": "none"}, "notes_on_the_results": {"notes": ["The plasma frequency is 3.53 eV in the ab plane and 4.87 along c, with a root mean square of 4.03. On their own k-mesh, these sums have 1.05 states per eV and atom at the Fermi level.", "The resistivity times λ is 13.5 × 10⁻¹⁶ Ω m² in the ab plane and 7.18 along c, with a harmonic mean of 10.4."]}, "run_times": {"this_property": ["Our DFT code, r²SCAN single point with band energies (12 atoms, 320 k-points, bands at 48 k-points): 22 s on 4 vCPUs (AMD EPYC).", "Our DFT code, r²SCAN single point with band energies, 2 runs (12 atoms, 320 k-points): 10 s (bands at 105 k-points) and 23 s (bands at 320 k-points) on 16 vCPUs (AMD EPYC).", "BoltzTraP2, band interpolation and Boltzmann transport, 2 runs (12 atoms, 15 bands): 4 s (48 irreducible k-points) and 4 s (105 irreducible k-points) on 4 vCPUs (AMD EPYC).", "Together these used 11 vCPU-minutes."]}}